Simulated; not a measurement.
{"formula": "Y2BiIrO8", "space_group": "Cmmm", "property": "relaxed structure and formation energy", "method": {"name": "r²SCAN", "program": "dft", "known_error": "On oxides and halides in our tests, it missed measured formation enthalpies by 0.07 eV per atom and volumes by 1% on average. Its competing phases and elements may have used any of our builds. Put on one zero, their energies agreed within 0.13 meV per atom in nine of ten, but about one magnetic run in fifty ended in another state."}, "notes": ["A learned potential took the relaxation's first steps, and DFT finished it. No distortion of lower symmetry was looked for, except any that an order of spins or orbitals brings, so the crystal may be unstable against one.", "The values with spin–orbit coupling rest on a further run, with no atom moved and the spins started along c. All the others leave it out. In our tests on four compounds of Pb, formation energies lay 0.12 eV per atom below measured enthalpies on average without the coupling, and 0.03 below with it.", "The hull is built from a list of measured and predicted phases of these elements, in the same method. Most of those were relaxed by a learned potential and then loosely by DFT, which in a few left the potential's cell as it was.", "In our tests the cohesive energies of 22 transition metals missed by 0.4 eV per atom on average, and a compound carries its elements' errors in proportion.", "Without spin–orbit coupling, which lowers free atoms of Tl, Pb, Bi and Po, the cohesive energy is too high.", "A label such as O1 counts that element's sites, in the structure's order.", "Our list of phases has no other structure of this formula, so none was compared.", "Its gap is called direct or indirect in the zone of the magnetic cell, which is twice as large as the crystal's primitive cell and folds its bands.", "The magnetic orders were compared without spin–orbit coupling, which is strong on Ir, and can change which is lowest.", "r²SCAN can choose the wrong magnetic order, or give one to a crystal that really has none."], "caution": "Some of these results are doubtful; see the notes after them.", "values": {"formation_energy_eV_per_atom": -2.126, "energy_above_hull_meV_per_atom": 39, "cohesive_energy_eV_per_atom": 5.49, "band_gap_eV": 1.04, "gap_is_direct": false, "least_direct_gap_eV": 1.11, "density_g_per_cm3": 7.15, "volume_Å3_per_atom": 13.68, "magnetic_order": "antiferromagnetic", "kind_of_order_is_decided_in_this_method": true, "net_moment_μB_per_formula_unit": 0.0, "formation_energy_with_spin_orbit_eV_per_atom": -2.095, "band_gap_with_spin_orbit_eV": 0.98, "dimensions_of_bonding": 3, "is_polar": false, "nearest_neighbours_Å": {"Ir–O": 1.9, "Bi–O": 2.09, "Y–O": 2.19}, "neighbours": {"Y": "6 O (2 at 2.19, 2 at 2.26 and 2 at 2.29 Å) [YO₆ octahedron, angles 78 to 97°]", "Bi": "6 O (2 at 2.09 and 4 at 2.21 Å) [BiO₆ octahedron, angles 71 to 109°]", "Ir": "6 O (2 at 1.90 and 4 at 1.99 Å) [IrO₆ octahedron, angles 80 to 100°]", "O1": "1 Bi at 2.09 Å and 2 Y at 2.19 Å", "O2": "1 Ir at 1.90 Å and 2 Y at 2.26 Å", "O3": "1 Ir at 1.99 Å, 1 Bi at 2.21 Å and 1 Y at 2.29 Å"}, "shortest_distances_of_other_pairs_Å": {"Y–Y": 3.26, "Bi–Ir": 3.33, "Y–Ir": 3.83, "Y–Bi": 3.86}, "lowest_mixture_of_other_formulas": [{"formula": "Y3BiO7", "space_group": "P-1", "share_of_atoms": 0.611, "formation_energy_eV_per_atom": -2.997, "structure_is_by_analogy": true}, {"formula": "IrO2", "space_group": "P4_2/mnm", "share_of_atoms": 0.167, "formation_energy_eV_per_atom": -0.949, "structure_is_from": "the Materials Project"}, {"formula": "Bi3Ir3O11", "space_group": "Pn-3", "share_of_atoms": 0.157, "formation_energy_eV_per_atom": -1.102, "structure_is_from": "the Materials Project"}, {"formula": "O2", "space_group": "C2/m", "share_of_atoms": 0.065, "formation_energy_eV_per_atom": -0.028, "structure_is_from": "the Materials Project"}], "energy_above_that_mixture_meV_per_atom": 39}, "structure": {"cell": {"a": 6.93, "b": 7.125, "c": 6.652}, "sites": [["Y", "4k", 0, 0, 0.2552], ["Bi", "2b", 0.5, 0, 0], ["Ir", "2c", 0.5, 0, 0.5], ["O", "4g", 0.1991, 0, 0], ["O", "4h", 0.2258, 0, 0.5], ["O", "8n", 0, 0.3209, 0.2705]], "relaxed_in": "r²SCAN", "before_relaxation": {"source": "a calculated one from the Alexandria database", "space_group": "Cmmm", "cell": {"a": 7.027, "b": 7.22, "c": 6.745}, "sites": [["Y", "4k", 0, 0, 0.2553], ["Bi", "2b", 0.5, 0, 0], ["Ir", "2c", 0.5, 0, 0.5], ["O", "4g", 0.1952, 0, 0], ["O", "4h", 0.225, 0, 0.5], ["O", "8n", 0, 0.3202, 0.2758]]}}, "notes_on_the_results": {"notes": ["Through its 6 O, Y shares edges with 2 Y, and corners with 4 Bi and 4 Ir. Through its 6 O, Bi shares edges with 2 Ir, and corners with 8 Y. Through its 6 O, Ir shares edges with 2 Bi, and corners with 8 Y.", "The formation energy is relative to hcp Y (ferromagnetic in r²SCAN, unlike the real metal; the moments lower that metal by about 40 meV per Y atom), rhombohedral Bi, fcc Ir and O₂ molecules.", "Without a U, the gap in r²SCAN of a compound with moments on an open d shell can be several times too narrow."]}, "run_times": {"relaxation_and_ground_state": ["The learned potential PET-MAD, first guess at the structure, which DFT may not use (12 atoms): 12 s on 4 vCPUs (Intel Xeon).", "r²SCAN single point, 7 runs: from 11 s (12 atoms, 108 k-points, light settings) to 35 s (12 atoms, 256 k-points, spin-polarised) on 4 vCPUs (AMD EPYC), summing to 2.3 min.", "r²SCAN single point, 5 runs (24 atoms, spin-polarised): from 9 s (72 k-points, light settings) to 15 s (128 k-points) on 16 vCPUs (AMD EPYC), summing to 64 s.", "r²SCAN relaxation (12 atoms, 108 k-points, spin-polarised, 6 steps): 13 s on 16 vCPUs (AMD EPYC).", "r²SCAN single point with band energies, 4 runs (24 atoms, spin-polarised): from 11 s (16 k-points, bands at 13 k-points) to 30 s (128 k-points, bands at 58 k-points) on 16 vCPUs (AMD EPYC), summing to 72 s.", "r²SCAN+SOC single point with band energies (24 atoms, 16 k-points, bands at 13 k-points): 70 s on 16 vCPUs (AMD EPYC).", "Together these used 68 vCPU-minutes."]}}